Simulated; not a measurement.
{"formula": "AgCuF3", "space_group": "P6_3/mmc", "property": "relaxed structure and formation energy", "method": {"name": "r²SCAN", "program": "dft", "known_error": "On oxides and halides in our tests, it missed measured formation enthalpies by 0.07 eV per atom and volumes by 1% on average. Its competing phases and elements may have used any of our builds. Put on one zero, their energies agreed within 0.13 meV per atom in nine of ten, but about one magnetic run in fifty ended in another state."}, "notes": ["A learned potential took the relaxation's first steps, and DFT finished it. No distortion of lower symmetry was looked for, except any that an order of spins or orbitals brings, so the crystal may be unstable against one.", "The hull is built from a list of measured and predicted phases of these elements, in the same method. Most of those were relaxed by a learned potential and then loosely by DFT, which in a few left the potential's cell as it was.", "In our tests the cohesive energies of 22 transition metals missed by 0.4 eV per atom on average, and a compound carries its elements' errors in proportion.", "A label such as F1 counts that element's sites, in the structure's order.", "The formation energy is relative to fcc Ag, fcc Cu and F₂ molecules.", "Its gap is called direct or indirect in the zone of the magnetic cell, which is twice as large as the crystal's primitive cell and folds its bands.", "r²SCAN can choose the wrong magnetic order, or give one to a crystal that really has none."], "caution": "Some of these results are doubtful; see the notes after them.", "structure": {"cell": {"a": 3.567, "c": 12.639}, "sites": [["Ag", "2a", 0, 0, 0], ["Cu", "2c", "1/3", "2/3", 0.25], ["F", "2b", 0, 0, 0.25], ["F", "4f", "1/3", "2/3", 0.1036]], "relaxed_in": "r²SCAN", "before_relaxation": {"source": "a calculated one from the Alexandria database", "space_group": "P6_3/mmc", "cell": {"a": 3.638, "c": 12.716}, "sites": [["Ag", "2a", 0, 0, 0], ["Cu", "2c", "1/3", "2/3", 0.25], ["F", "2b", 0, 0, 0.25], ["F", "4f", "1/3", "2/3", 0.101]]}}, "values": {"formation_energy_eV_per_atom": -1.522, "energy_above_hull_meV_per_atom": 56, "cohesive_energy_eV_per_atom": 3.4, "band_gap_eV": 0.82, "gap_is_direct": true, "least_direct_gap_eV": 0.82, "density_g_per_cm3": 5.45, "volume_Å3_per_atom": 13.93, "magnetic_order": "antiferromagnetic", "kind_of_order_is_decided_in_this_method": true, "net_moment_μB_per_formula_unit": 0.0, "dimensions_of_bonding": 3, "is_polar": false, "nearest_neighbours_Å": {"Cu–F": 1.85, "Ag–F": 2.44}, "neighbours": {"Ag": "6 F at 2.44 Å [AgF₆ octahedron, angles 86 to 94°]", "Cu": "5 F (2 at 1.85 and 3 at 2.06 Å) [CuF₅ trigonal bipyramid]", "F1": "3 Cu at 2.06 Å", "F2": "1 Cu at 1.85 Å and 3 Ag at 2.44 Å"}, "shortest_distances_of_other_pairs_Å": {"Ag–Ag": 3.57, "Cu–Cu": 3.57, "Ag–Cu": 3.77}, "lowest_mixture_of_other_formulas": [{"formula": "Ag2CuF4", "space_group": "P2_1/c", "share_of_atoms": 0.7, "formation_energy_eV_per_atom": -1.465, "structure_is_from": "our own calculations"}, {"formula": "CuF2", "space_group": "P2_1/c", "share_of_atoms": 0.3, "formation_energy_eV_per_atom": -1.833, "structure_is_from": "the Materials Project"}], "energy_above_that_mixture_meV_per_atom": 53}, "notes_on_the_results": {"notes": ["Through its 6 F, Ag shares edges with 6 Ag, and corners with 6 Cu. Through its 5 F, Cu shares corners with 6 Ag and 6 Cu (Cu–F–Cu 120°).", "The crystal lies 56 meV per atom above another structure of this formula, one from the Materials Project in space group P-1. That structure has a formation energy of −1.578 eV per atom and 12.4 Å³ per atom, and is listed with 20 atoms in its primitive cell. On its own mesh of k-points, that structure's gap is 1.3 eV in r²SCAN (a full calculation may find another magnetic order, and a gap that differs by about 1 eV). The Materials Project or the COD lists a sample in that space group.", "Without a U, the gap in r²SCAN of a compound with moments on an open d shell can be several times too narrow."]}, "run_times": {"relaxation_and_ground_state": ["The learned potential PET-MAD, first guess at the structure, which DFT may not use (10 atoms): 14 s on 4 vCPUs (AMD EPYC).", "r²SCAN single point, 11 runs: from 8 s (10 atoms, 98 k-points, light settings) to 38 s (20 atoms, 48 k-points, spin-polarised, light settings) on 4 vCPUs (Intel Xeon), summing to 3.7 min.", "r²SCAN single point, 4 runs (spin-polarised): from 11 s (20 atoms, 48 k-points, light settings) to 59 s (20 atoms, 216 k-points) on 16 vCPUs (Intel Xeon), summing to 2.6 min.", "r²SCAN relaxation (10 atoms, 363 k-points, spin-polarised, 5 steps): 15 s on 16 vCPUs (Intel Xeon).", "r²SCAN single point with band energies, 2 runs (20 atoms, 216 k-points, spin-polarised): 28 s (bands at 15 k-points) and 1.9 min (bands at 114 k-points) on 16 vCPUs (Intel Xeon).", "Together these used 1.7 vCPU-hours."]}}